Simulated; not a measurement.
{"formula": "C6H8AgN3O2", "space_group": "P2_1", "property": "electric field gradients and quadrupole couplings", "method": {"name": "r²SCAN+rVV10", "program": "dft", "known_error": "In our tests on 74 crystals, 83 quadrupole couplings of various elements lay typically 10% from the measured ones, and within 25% four times in five, though small ones can be far off."}, "notes": ["The gradients are for atoms at rest. Vzz is the tensor's principal value of largest size. A coupling is the size of eQVzz/h, for the isotope's tabulated quadrupole moment Q (Stone, IAEA, INDC(NDS)-0833, 2021). A site's number counts its element's sites in the structure's order.", "Our tests had no ²H, and no ¹⁴N in a molecule. Where water or a CH₃, NH₃ or NH₄ group turns, a measured coupling is an average, and can be far smaller.", "The remaining notes are on the crystal's structure and ground state.", "r²SCAN+rVV10 puts Cu's and Ag's filled d levels too high, so such a compound's gap is typically 0.6 to 1.1 eV too narrow, and can close."], "caution": "Some of these results are doubtful; see the notes after them.", "structure": {"cell": {"a": 5.697, "b": 7.334, "c": 9.015, "beta": 104.24}, "sites": [["Ag", "2a", -0.009, 0.0005, 0.2884], ["C", "2a", 0.1663, 0.4404, 0.4079], ["C", "2a", 0.4421, 0.3498, 0.6074], ["C", "2a", 0.4075, 0.9657, 0.119], ["C", "2a", 0.4376, 0.906, 0.9613], ["C", "2a", 0.4614, 0.8011, 0.2286], ["C", "2a", 0.5347, 0.3298, 0.4814], ["O", "2a", 0.2519, 0.8697, 0.8593], ["O", "2a", 0.346, 0.395, 0.0518], ["N", "2a", 0.1635, 0.0396, 0.108], ["N", "2a", 0.211, 0.4205, 0.5586], ["N", "2a", 0.3583, 0.387, 0.3577], ["H", "2a", -0.0015, 0.4862, 0.3331], ["H", "2a", 0.0474, 0.9768, 0.0178], ["H", "2a", 0.1661, 0.1741, 0.0793], ["H", "2a", 0.3672, 0.387, 0.2433], ["H", "2a", 0.2967, 0.7196, 0.213], ["H", "2a", 0.2957, 0.7761, 0.5318], ["H", "2a", 0.4032, 0.215, 0.805], ["H", "2a", 0.4606, 0.5737, 0.839]], "relaxed_in": "r²SCAN+rVV10", "starting_structure": "a measured one from the Crystallography Open Database"}, "values": {"sites": {"Ag": {"Vzz_1e21_V_per_m2": -27.1, "asymmetry": 0.11}, "C1": {"Vzz_1e21_V_per_m2": -2.11, "asymmetry": 0.13}, "C2": {"Vzz_1e21_V_per_m2": -1.85, "asymmetry": 0.13}, "C3": {"Vzz_1e21_V_per_m2": 2.41, "asymmetry": 0.43}, "C4": {"Vzz_1e21_V_per_m2": 3.86, "asymmetry": 0.28}, "C5": {"Vzz_1e21_V_per_m2": -0.91, "asymmetry": 0.88}, "C6": {"Vzz_1e21_V_per_m2": -2.16, "asymmetry": 0.45}, "O1": {"Vzz_1e21_V_per_m2": -13.2, "asymmetry": 0.3, "isotope": "17O", "quadrupole_coupling_size_MHz": 8.2, "highest_NQR_line_MHz": 2.42}, "O2": {"Vzz_1e21_V_per_m2": -11.7, "asymmetry": 0.73, "isotope": "17O", "quadrupole_coupling_size_MHz": 7.25, "highest_NQR_line_MHz": 2.0}, "N1": {"Vzz_1e21_V_per_m2": -5.19, "asymmetry": 0.61, "Vzz_axis": "at 64° to the line to its nearest atom, an H", "isotope": "14N", "quadrupole_coupling_size_MHz": 2.57, "highest_NQR_line_MHz": 2.31}, "N2": {"Vzz_1e21_V_per_m2": -3.86, "asymmetry": 0.77, "Vzz_axis": "at 51° to its shortest bond (to C)", "isotope": "14N", "quadrupole_coupling_size_MHz": 1.91, "highest_NQR_line_MHz": 1.79}, "N3": {"Vzz_1e21_V_per_m2": 3.07, "asymmetry": 0.94, "Vzz_axis": "at 86° to the line to its nearest atom, an H", "isotope": "14N", "quadrupole_coupling_size_MHz": 1.52, "highest_NQR_line_MHz": 1.49}, "H1": {"Vzz_1e21_V_per_m2": 2.8, "asymmetry": 0.11, "isotope": "2H", "quadrupole_coupling_size_MHz": 0.193, "highest_NQR_line_MHz": 0.15}, "H2": {"Vzz_1e21_V_per_m2": 3.26, "asymmetry": 0.1, "isotope": "2H", "quadrupole_coupling_size_MHz": 0.225, "highest_NQR_line_MHz": 0.175}, "H3": {"Vzz_1e21_V_per_m2": 3.22, "asymmetry": 0.09, "isotope": "2H", "quadrupole_coupling_size_MHz": 0.223, "highest_NQR_line_MHz": 0.172}, "H4": {"Vzz_1e21_V_per_m2": 2.24, "asymmetry": 0.15, "isotope": "2H", "quadrupole_coupling_size_MHz": 0.155, "highest_NQR_line_MHz": 0.122}, "H5": {"Vzz_1e21_V_per_m2": 2.76, "asymmetry": 0.04, "isotope": "2H", "quadrupole_coupling_size_MHz": 0.19, "highest_NQR_line_MHz": 0.145}, "H6": {"Vzz_1e21_V_per_m2": 2.96, "asymmetry": 0.09, "isotope": "2H", "quadrupole_coupling_size_MHz": 0.205, "highest_NQR_line_MHz": 0.158}, "H7": {"Vzz_1e21_V_per_m2": 2.67, "asymmetry": 0.04, "isotope": "2H", "quadrupole_coupling_size_MHz": 0.185, "highest_NQR_line_MHz": 0.14}, "H8": {"Vzz_1e21_V_per_m2": 2.58, "asymmetry": 0.05, "isotope": "2H", "quadrupole_coupling_size_MHz": 0.178, "highest_NQR_line_MHz": 0.136}}}, "ground_state": {"method": "r²SCAN+rVV10", "program": "dft", "energy_above_hull_meV_per_atom": 181, "magnetic_order": "none"}, "notes_on_the_results": {"notes": ["By Löwdin's projections, N1's p orbital along the axis of Vzz holds 1.64 electrons, and the two across it 1.29 each on average; N2's p orbital along the axis of Vzz holds 1.50 electrons, and the two across it 1.25 each on average; N3's p orbital along the axis of Vzz holds 1.18 electrons, and the two across it 1.39 each on average. These counts move charge from anions to cations, so they compare only between sites with like neighbours, and to about 0.03 electron. In our tests such counts followed large changes of a gradient, but not always those of about 10%.", "Where the asymmetry is near 1, Vzz's sign and axis say little.", "The remaining notes are on the crystal's structure and ground state.", "Its volume ends 5% smaller than in the measured structure from which it began. The calculation leaves out thermal and zero-point expansion."]}, "run_times": {"this_property": ["r²SCAN+rVV10 single point with electric field gradients (40 atoms, 120 k-points): 21 s on 16 vCPUs (AMD EPYC).", "r²SCAN+rVV10 single point (40 atoms, 120 k-points): 29 s on 16 vCPUs (AMD EPYC).", "Together these used 13 vCPU-minutes."]}}